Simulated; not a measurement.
{"formula": "Mg5AuGa2", "space_group": "Pbam", "property": "Bader charges", "method": {"name": "r²SCAN, with Bader's analysis of the density", "program": "our DFT code", "known_error": "In our tests on over 100 crystals, our DFT code's and VASP's mean charges of an element differed by 0.01 e in the median, and by about 0.3 e at most, in perchlorates, where our DFT code's match a calculation with all the electrons."}, "notes": ["Sites are numbered by element in the order of the structure's list, and are given only where an element's atoms differ by 0.05 e or more.", "A Bader charge is not an oxidation state: in a salt it's usually smaller, and in an alloy it also counts how the atoms share the space.", "Our own script averages the atoms' charges, and gives any maximum of the density on a bond between two like atoms of a non-metal or metalloid to those atoms.", "Electrons between the atoms, as in an electride, count as an atom's unless the density has a maximum there.", "The values leave out spin–orbit coupling."], "structure": {"cell": {"a": 5.956, "b": 11.452, "c": 4.517}, "sites": [["Mg", "2a", 0, 0, 0], ["Mg", "4g", 0.1233, 0.2684, 0], ["Mg", "4h", 0.1669, 0.6022, 0.5], ["Au", "2c", 0, 0.5, 0], ["Ga", "4h", 0.1337, 0.8532, 0.5]], "relaxed_in": "r²SCAN", "starting_structure": "a calculated one from the Alexandria database"}, "values": {"mean_charges_e": {"Mg": 1.5, "Au": -2.92, "Ga": -2.28}, "charges_of_unlike_sites_e": {"Mg1": 1.52, "Mg2": 1.47, "Mg3": 1.51}, "mean_basin_volumes_Å3": {"Mg": 7.1, "Au": 41.6, "Ga": 38.5}}, "ground_state": {"method": "r²SCAN", "program": "our DFT code", "energy_above_hull_meV_per_atom": 48, "magnetic_order": "none"}, "run_times": {"this_property": ["Our DFT code, r²SCAN single point with Bader charges (16 atoms, 288 k-points): 15 s on 16 vCPUs (AMD EPYC)."]}}